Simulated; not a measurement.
{"formula": "KThO(AsO4)", "space_group": "C2/c", "property": "electric field gradients and quadrupole couplings", "method": {"name": "r²SCAN", "program": "dft", "known_error": "In our tests on 74 crystals, 83 quadrupole couplings of various elements lay typically 10% from the measured ones, and within 25% four times in five, though small ones can be far off."}, "notes": ["The gradients are for atoms at rest. Vzz is the tensor's principal value of largest size. A coupling is the size of eQVzz/h, for the isotope's tabulated quadrupole moment Q (Stone, IAEA, INDC(NDS)-0833, 2021). A site's number counts its element's sites in the structure's order.", "Spin–orbit coupling is left out, which can move the gradients at and beside Th. In our tests it moved some heavy elements' by next to nothing, and Bi's in Bi₂Se₃ by over half.", "We haven't compared a gradient at Th with measurement, so the known error doesn't cover it.", "The remaining notes are on the crystal's structure and ground state.", "The gap in r²SCAN is typically 20 to 30% too narrow, by our tests.", "With spin–orbit coupling a gap in r²SCAN is usually too narrow, so it needn't be nearer the real one than the gap without."], "caution": "Some of these results are doubtful; see the notes after them.", "structure": {"cell": {"a": 7.528, "b": 9.937, "c": 8.167, "beta": 114.1}, "sites": [["K", "4e", 0, 0.3341, 0.25], ["Th", "4a", 0, 0, 0], ["As", "4e", 0, 0.6813, 0.25], ["O", "4e", 0, 0.075, 0.25], ["O", "8f", 0.0919, 0.2196, 0.6339], ["O", "8f", 0.173, 0.4206, 0.8949]], "relaxed_in": "r²SCAN", "starting_structure": "a calculated one from the Alexandria database"}, "values": {"sites": {"K": {"Vzz_1e21_V_per_m2": -3.59, "asymmetry": 0.55, "isotope": "39K", "quadrupole_coupling_size_MHz": 5.23, "highest_NQR_line_MHz": 2.74}, "Th": {"Vzz_1e21_V_per_m2": -53.0, "asymmetry": 0.81, "isotope": "229Th", "quadrupole_coupling_size_MHz": 3985, "highest_NQR_line_MHz": 1087}, "As": {"Vzz_1e21_V_per_m2": -1.24, "asymmetry": 0.43, "Vzz_axis": "along b", "isotope": "75As", "quadrupole_coupling_size_MHz": 9.35, "highest_NQR_line_MHz": 4.81}, "O1": {"Vzz_1e21_V_per_m2": -2.2, "asymmetry": 0.26, "isotope": "17O", "quadrupole_coupling_size_MHz": 1.36, "highest_NQR_line_MHz": 0.403}, "O2": {"Vzz_1e21_V_per_m2": 12.8, "asymmetry": 0.03, "isotope": "17O", "quadrupole_coupling_size_MHz": 7.91, "highest_NQR_line_MHz": 2.37}, "O3": {"Vzz_1e21_V_per_m2": 12.7, "asymmetry": 0.04, "isotope": "17O", "quadrupole_coupling_size_MHz": 7.85, "highest_NQR_line_MHz": 2.35}}}, "ground_state": {"method": "r²SCAN", "program": "dft", "energy_above_hull_meV_per_atom": 88, "magnetic_order": "none"}, "notes_on_the_results": {"notes": ["By Löwdin's projections, As's p orbital along the axis of Vzz holds 0.67 electrons, and the two across it 0.66 each on average. These counts move charge from anions to cations, so they compare only between sites with like neighbours, and to about 0.03 electron. In our tests an imbalance of under 0.2 electron followed the gradient poorly.", "Where the asymmetry is near 1, Vzz's sign and axis say little."]}, "run_times": {"this_property": ["r²SCAN single point with electric field gradients (16 atoms, 150 k-points): 6 s on 16 vCPUs (AMD EPYC).", "r²SCAN single point (16 atoms, 150 k-points): 13 s on 16 vCPUs (Intel Xeon).", "Together these used 5.1 vCPU-minutes."]}}